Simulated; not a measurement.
{"formula": "Zr3C2", "space_group": "C2/m", "property": "plasma frequency and Fermi velocity", "method": {"name": "r²SCAN", "program": "The DFT code and BoltzTraP2 26.3.1", "known_error": "In our tests on 28 metals, its plasma frequencies missed the measured ones by 13% in the median and were mostly too high, most of all in the magnets Fe and FeSn, at 1.7 and 2.6 times the measured."}, "notes": ["BoltzTraP2 interpolated the bands from 1098 irreducible k-points. The sums over the Fermi surface are at 300 K, without spin–orbit coupling. The plasma frequency is Drude's, unscreened. All electrons are taken to have one mean free path λ, which isn't calculated. Correlations that make electrons heavier are left out."], "structure": {"cell": {"a": 5.784, "b": 9.998, "c": 5.787, "beta": 109.79}, "sites": [["Zr", "4i", 0.2645, 0, 0.7564], ["Zr", "8j", 0.2472, 0.3399, 0.7661], ["C", "2a", 0, 0, 0], ["C", "2d", 0, 0.5, 0.5], ["C", "4g", 0, 0.3343, 0]], "relaxed_in": "r²SCAN", "starting_structure": "a calculated one from the Open Quantum Materials Database"}, "values": {"plasma_frequency_eV": 3.46, "rms_fermi_velocity_1e5_m_per_s": 4.36, "resistivity_times_mean_free_path_1e-16_ohm_m2": 18.5, "lowest_plasma_frequency_eV": 2.79, "highest_plasma_frequency_eV": 3.79, "resistivity_times_mean_free_path_along_best_axis_1e-16_ohm_m2": 15.9, "resistivity_times_mean_free_path_along_worst_axis_1e-16_ohm_m2": 26.5}, "ground_state": {"method": "r²SCAN", "program": "dft", "energy_above_hull_meV_per_atom": 0, "magnetic_order": "none"}, "notes_on_the_results": {"notes": ["The plasma frequency is 3.79 eV at 8° from a, 3.72 along b and 2.79 at 8° from the normal to the ab plane, with a root mean square of 3.46.", "The resistivity times λ is 15.9 × 10⁻¹⁶ Ω m² at 7° from a, 16.3 along b and 26.5 at 7° from the normal to the ab plane, with a harmonic mean of 18.5."]}, "run_times": {"this_property": ["r²SCAN single point with band energies, 5 runs (10 atoms, 288 k-points): from 8 s (bands at 150 k-points) to 17 s (bands at 1,098 k-points) on 16 vCPUs (AMD EPYC), summing to 56 s.", "BoltzTraP2, band interpolation and Boltzmann transport, 3 runs (10 atoms, 4 bands): from 2 s (150 irreducible k-points) to 5 s (1,098 irreducible k-points) on 4 vCPUs (Intel Xeon), summing to 10 s.", "Together these used 16 vCPU-minutes."]}}